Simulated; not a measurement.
{"compound": "Cd(C6H12N2)(Me)2", "formula": "C8H18CdN2", "g_per_mol": 254.7, "ligands_with_charges_guessed_from_their_bond_lengths": {"C6H12N2": "C1CN2CCN1CC2, bound by 1 N", "Me": "[CH3-], bound by 1 C"}, "crystal": "The start is a measured structure (at 298 K, Wang et al., 1995, doi:10.1107/S0108270194012291; COD 2003938). As it's used here, it's in Pnma and is made of molecules, with 4 C8H18CdN2 in a primitive cell.", "method": "Plane-wave PAW DFT in VASP 6.6.1, at 520 eV, without spin–orbit coupling. rev-vdW-DF2 relaxed the crystal, with its cell and in its starting symmetry unless a mode at Γ proved clearly unstable, and the free molecule. r²SCAN-D4, r²SCAN+rVV10 and, in all but the dearest crystals, PBE0-D4 are single points on those structures. The compound is taken to stay this crystal and to evaporate whole: melting, other crystal forms, the loss of a ligand and decomposition weren't calculated, so a value doesn't show that it can be sublimed. Each molecule is in a cube that keeps it over 9 Å from its images, with a dipole correction. The crystal's k-mesh is 3×2×2 for its energies, in a primitive cell of 6.7×12.2×12.3 Å, and repeats over at least 10.5 Å for its relaxation. PBE0's exact exchange is cut off at 7 Å in both phases. No larger or smaller molecule was tried in the vapour. Every method shares rev-vdW-DF2's harmonic vibrations. The crystal has no thermal expansion or disorder, which overstates the entropy of sublimation and the pressure. The gas is ideal, with one conformer and any mirror image. Above its melting point the real pressure is the liquid's, which is lower. The vibrations come from finite differences, of 0.007 Å in the gas and 0.015 Å in the crystal, in a cell of 232 atoms at one k-point, with Phonopy and no dipole–dipole correction. Imaginary modes count as real, and none as under 8 cm⁻¹. By our own approximation, each group that can turn has a weak further spring, so that its entropy tends to a free rotor's and doesn't grow without limit.", "known_errors": ["In a check against measurements, rev-vdW-DF2 met our marks for enthalpies and temperatures, but missed our mark for changes between like compounds. They're mostly halides, carbonyls, cyclopentadienyls and β-diketonates, with no amide or alkoxide. Some vibrations, single points and gases' shapes were redone after its first scores.", "On 69 measured crystals the enthalpy's mean error was 13% in rev-vdW-DF2, 13% in r²SCAN-D4, 19% in r²SCAN+rVV10 and 11% in PBE0-D4, with biases of +8%, +3%, +17% and +3%. Part of that is the measurements', as two of one compound differ by 13% on average, in the 39 that have several. In rev-vdW-DF2 the change between 92 like pairs was off by 14 kJ/mol (81% of its mean size), with the right sign in 40 of the 53 changes of 10 kJ/mol or more.", "On 29, the kelvins at which a measured pressure is reached were off by 8%, 12%, 8% and 12%, in that order of methods, and the pressures by a mean 1.0, 1.6, 1.0 and 1.7 powers of ten. For the 16 metal-organics, hypothetical packings included, log10 of the calculated pressure over the measured one averaged +1.2, +1.9, +0.1 and +2.4, and 9 M(acac)3's entropies of sublimation were 12 to 20% too high, which r²SCAN+rVV10's high enthalpies offset.", "Hypothetical packings were off by 24% in 25 enthalpies and 15% in 6 temperatures, in rev-vdW-DF2. The worst temperature, ZrBr4's, was off by -44%.", "A second DFT program, our DFT code, repeated 44 early crystals' static energies on the same structures. It differed by a mean 1.5% in r²SCAN+rVV10, but was always lower in rev-vdW-DF2: by 4 to 7% for compounds with carbon, and by up to 18% for halides.", "In small crystals, 680 eV (six tested) or finer grids (five) moved the static energies by 0.6% at most. Another 3 Å on the least vacuum and the mesh's least repeat (eleven) moved them by up to 0.3%, or 2% in SbI3. A larger cell for the vibrations moved six crystals' entropies by up to 1.6%, and their lowest optical modes by up to 7%, but in 39 whose first cell had forces of over 0.04 eV/Å it moved the entropy by up to 6%, and in 17 of those a low mode by 10 to 58%. ", "For a random 30 early molecules of over 35 atoms, a longer search of the gas's shapes, from another seed, gained at most 0.6 kJ/mol (0.3% of the static energy). "], "spin": {"net_unpaired_electrons": "0", "about": "No other spin of the crystal's own molecule was calculated."}, "sublimation": [{"change": "Cd(C6H12N2)(Me)2, crystal → Cd(C6H12N2)(Me)2, gas", "static_energy_kJ_per_mol": {"rev-vdW-DF2": 110.6, "r²SCAN-D4": 110.9, "r²SCAN+rVV10": 123.1, "PBE0-D4": 105.0, "range": "18.1 kJ/mol, 16% of their mean size"}, "enthalpy_at_298_K_kJ_per_mol": {"rev-vdW-DF2": 105.4, "r²SCAN-D4": 105.7, "r²SCAN+rVV10": 117.9, "PBE0-D4": 99.8, "range": "18.1 kJ/mol, 17% of their mean size"}, "entropy_at_298_K_and_1_bar_J_per_mol_K": 207, "zero_point_change_kJ_per_mol": -2.7}], "vapour_pressure_over_the_crystal": {"°C": [25, 75, 125, 175], "log10_Pa": {"rev-vdW-DF2": [0.0], "r²SCAN-D4": [-0.1, 3.4], "r²SCAN+rVV10": [-4.8, 0.3, 2.0], "PBE0-D4": [-1.7, 0.8, 4.1]}, "K_at_which_it_is_133_Pa_(1_Torr)": {"rev-vdW-DF2": 404, "r²SCAN-D4": 405, "r²SCAN+rVV10": 452, "PBE0-D4": 382, "range": "70 K, 17% of their mean size"}}, "parts_of_the_first_static_energy_kJ_per_mol": {"parting_the_rigid_molecules_in_rev-vdW-DF2": 115.4, "their_relaxing_in_the_gas_in_rev-vdW-DF2": -4.8, "the_D4_term_of_r²SCAN-D4": 52.2, "the_D4_term_of_PBE0-D4": 90.0}, "in_rev-vdW-DF2": {"mean_bonds_Å": {"measured": {"Cd–C": 2.15, "Cd–N": 2.587}, "relaxed_crystal": {"Cd–C": 2.166, "Cd–N": 2.589}, "gas": {"Cd–C": 2.146, "Cd–N": 2.69}}, "crystal": {"density_g_per_cm3": 1.685, "short_contacts_between_molecules_Å": {"H···H": 2.1, "C···H": 2.85, "N···C": 3.57, "Cd···N": 2.75}, "lowest_optical_modes_at_Γ_cm-1": "17i 17i 28 28 30 32 35 36 41 46 46 47", "space_group": "Pnma", "hall_symbol": "-P 2ac 2n", "cell_Å_and_degrees": [12.244, 12.325, 6.651, 90.0, 90.0, 90.0], "fractional_sites": "Cd 0.1878 0.7500 0.6140; N 0.5452 0.7500 0.2051; N 0.3739 0.7500 0.4290; C 0.1757 0.9242 0.6501; C 0.4454 0.7500 0.0797; C 0.5441 0.6524 0.3344; C 0.3420 0.7500 0.2145; C 0.4405 0.6524 0.4704; H 0.2352 0.9549 0.7606; H 0.1926 0.9636 0.5045; H 0.0933 0.9487 0.6985; H 0.4479 0.8226 0.9826; H 0.5463 0.5805 0.2356; H 0.6192 0.6524 0.4262; H 0.2917 0.6773 0.1873; H 0.3892 0.5806 0.4432; H 0.4629 0.6538 0.6310"}, "gas": {"Cd(C6H12N2)(Me)2": {"search": "The learned potential OrbMol-v2 relaxed 16 shaken starts, with any groups turned, and no other isomer tried. DFT relaxed the shape that it has in the crystal's start, and the potential's lowest. They ended within 0.3 kJ/mol.", "ligand_atoms_at_bonding_distance": "Cd has 2 C and 1 N", "dipole_D": 2.24, "symmetry_within_0.3_Å": {"symmetry_number": 1}, "lowest_modes_cm-1": "6 58 64 76 79 95 99 100 120 133 327 327", "structure_Å": "Cd -1.346 -1.037 -0.320; N 2.709 2.156 0.659; N 0.789 0.524 0.171; C -1.657 -1.552 1.740; C -1.322 -0.696 -2.439; C 1.423 2.868 0.702; C 2.882 1.561 -0.675; C 2.695 1.082 1.663; C 0.252 1.880 0.405; C 1.717 0.568 -0.978; C 1.529 0.087 1.373; H -0.805 -2.137 2.119; H -1.746 -0.640 2.351; H -2.571 -2.146 1.873; H -0.404 -1.113 -2.881; H -1.346 0.385 -2.651; H -2.186 -1.162 -2.932; H 1.318 3.326 1.699; H 1.457 3.682 -0.041; H 2.913 2.379 -1.413; H 3.860 1.052 -0.698; H 2.586 1.545 2.658; H 3.673 0.574 1.635; H -0.316 2.179 -0.492; H -0.455 1.823 1.250; H 1.141 0.870 -1.867; H 2.089 -0.455 -1.152; H 0.815 0.035 2.209; H 1.901 -0.934 1.187"}}}, "doubts": ["Some of these results are doubtful; see the notes after them."], "notes_on_the_results": {"doubts": ["Free Cd(C6H12N2)(Me)2 has 1 mode under 15 cm⁻¹ in size. Unless it's only a group's turning, such a mode swings too far in the harmonic model, and each may overstate the pressure two to four times."]}, "run_times": ["r²SCAN single point on a molecule, to choose its spin, in VASP (29 atoms): 46 s on 16 vCPUs (AMD EPYC).", "rev-vdW-DF2 relaxation of a crystal and its cell in VASP (116 atoms): 542 s on 16 vCPUs (AMD EPYC).", "rev-vdW-DF2 force constants of a crystal by finite differences in VASP, 3 runs (232 atoms): 2,276 to 2,777 s each on 32 vCPUs (AMD EPYC, Intel Xeon).", "phonons and free energies from the force constants, in Phonopy (116 atoms): 7 s on 4 vCPUs (AMD EPYC).", "single points on a crystal, up to r²SCAN+rVV10, in VASP (116 atoms): 303 s on 16 vCPUs (AMD EPYC).", "single points on a crystal, up to PBE0, in VASP (116 atoms): 3,676 s on 16 vCPUs (AMD EPYC).", "rev-vdW-DF2 single point on a molecule in its crystal's shape, in VASP (29 atoms): 79 s on 16 vCPUs (AMD EPYC).", "a search of a molecule's shapes, with the learned potential OrbMol-v2 (29 atoms): 39 s on 8 vCPUs (AMD EPYC).", "rev-vdW-DF2 relaxation of a molecule in VASP, 2 runs (29 atoms): 241 to 294 s each on 16 vCPUs (AMD EPYC).", "rev-vdW-DF2 force constants of a molecule by finite differences in VASP, 2 runs (29 atoms): 1,550 to 1,796 s each on 16 vCPUs (AMD EPYC).", "single points on a molecule, up to r²SCAN+rVV10, in VASP (29 atoms): 237 s on 16 vCPUs (AMD EPYC).", "single points on a molecule, up to PBE0, in VASP (29 atoms): 120 s on 16 vCPUs (Intel Xeon)."]}